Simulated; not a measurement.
{"formula": "C15H8ClFO2", "space_group": "P-1", "property": "spin–orbit splittings at the band edges", "method": {"name": "r²SCAN with spin–orbit coupling", "program": "dft", "known_error": "In our tests on 11 semiconductors with no atom heavier than tellurium, r²SCAN's split-off energies were typically 5% under the measured ones (in Carrier and Wei, arXiv:cond-mat/0403409), while its gaps are usually too narrow, and its spin splittings have had only one test against measurement (Sakano et al., arXiv:1205.3005)."}, "notes": ["The bands, and so the gap, were made self-consistent with spin–orbit coupling, with no atom moved.", "The crystal has an inversion, which with time reversal keeps every level twofold, so no band's spins are split.", "Coordinates of k are in the reciprocal axes of the conventional cell.", "The remaining notes are on the crystal's structure and ground state.", "In a crystal of molecules, the gap in r²SCAN+rVV10 was typically 35 to 45% narrower than by G₀W₀ in our tests."], "values": {"r²SCAN_gap_without_the_coupling_eV": 2.98, "r²SCAN_gap_with_the_coupling_eV": 2.98, "valence_top_at": "near k = (0.5, 0.5, 0.46)", "conduction_bottom_at": "near k = (−0.02, 0.48, 0.46)", "valence_spin_splitting_meV": 0, "valence_spin_splitting_coefficient_α_eV_Å": 0, "conduction_spin_splitting_meV": 0, "conduction_spin_splitting_coefficient_α_eV_Å": 0}, "structure": {"cell": {"a": 7.066, "b": 7.314, "c": 11.457, "alpha": 78.86, "beta": 83.01, "gamma": 77.22}, "sites": [["C", "2i", 0.0204, 0.0435, 0.1978], ["C", "2i", 0.0633, 0.7324, 0.9871], ["C", "2i", 0.1178, 0.864, 0.8901], ["C", "2i", 0.1951, 0.6404, 0.0698], ["C", "2i", 0.2245, 0.1233, 0.6961], ["C", "2i", 0.2355, 0.4592, 0.5932], ["C", "2i", 0.2511, 0.2666, 0.5892], ["C", "2i", 0.2493, 0.5933, 0.4906], ["C", "2i", 0.2844, 0.2159, 0.4762], ["C", "2i", 0.2833, 0.5342, 0.3805], ["C", "2i", 0.3029, 0.3439, 0.3718], ["C", "2i", 0.3062, 0.9044, 0.8762], ["C", "2i", 0.3563, 0.0397, 0.7752], ["C", "2i", 0.3823, 0.68, 0.0566], ["C", "2i", 0.4379, 0.8098, 0.9613], ["H", "2i", 0.0823, 0.2963, 0.0043], ["H", "2i", 0.1529, 0.5375, 0.1444], ["H", "2i", 0.2333, 0.7414, 0.4971], ["H", "2i", 0.2932, 0.6401, 0.3009], ["H", "2i", 0.3288, 0.2931, 0.2874], ["H", "2i", 0.4169, 0.1603, 0.0504], ["H", "2i", 0.4861, 0.6065, 0.121], ["H", "2i", 0.5004, 0.0722, 0.7618], ["O", "2i", 0.0423, 0.0825, 0.7075], ["O", "2i", 0.1852, 0.067, 0.1964], ["Cl", "2i", 0.1966, 0.5362, 0.7298], ["F", "2i", 0.2992, 0.0317, 0.4698]], "relaxed_in": "r²SCAN+rVV10", "starting_structure": "a measured one from the Crystallography Open Database"}, "ground_state": {"method": "r²SCAN+rVV10", "program": "dft", "energy_above_hull_meV_per_atom": 265, "magnetic_order": "none"}, "notes_on_the_results": {"notes": ["Without the coupling, neither edge is a threefold level that lies clear of the other bands, so no split-off energy is given.", "The remaining notes are on the crystal's structure and ground state.", "Its volume ends 7% smaller than in the measured structure from which it began. The calculation leaves out thermal and zero-point expansion."]}, "run_times": {"this_property": ["r²SCAN single point, 2 runs (54 atoms): 6 s (18 k-points) and 43 s (80 k-points) on 16 vCPUs.", "r²SCAN single point with band energies, 3 runs (54 atoms, 18 k-points): from 8 s (bands at 30 k-points) to 22 s (bands at 105 k-points) on 16 vCPUs (AMD EPYC), summing to 44 s.", "r²SCAN+SOC single point with band energies (54 atoms, 18 k-points, with a search for the band edges over many further k-points): 75 s on 16 vCPUs (Intel Xeon).", "Together these used 45 vCPU-minutes."]}}